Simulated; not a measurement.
{"formula": "CeZn3", "space_group": "Cmcm", "property": "magnetic moments under pressure", "method": {"name": "r²SCAN, from cells of slightly less and more volume with the shape and atoms relaxed, at 0 K", "program": "dft", "known_error": "In our tests of r²SCAN on three strongly magnetic metals, the net moment's fall with pressure was within 12% of the measured one in two of them, but three times too small in YFe₂, and in 29 crystals whose d ln m/d ln V was 1 or more, another meta-GGA found no magnetic order in half, and typically differed by a factor of two in the rest."}, "notes": ["The remaining notes are on the crystal's structure and ground state.", "r²SCAN leaves the 4f electron of trivalent Ce at the Fermi level, which can make an insulator a metal. A partly filled 4f shell has several states in r²SCAN, and a calculation can end in one that is up to 0.1 eV per atom above the lowest.", "r²SCAN can give a metal moments that are too large, or that the real one lacks, and can choose the wrong order."], "caution": "Some of these results are doubtful; see the notes after them.", "structure": {"cell": {"a": 4.571, "b": 10.298, "c": 6.541}, "sites": [["Ce", "4c", 0, 0.0986, 0.25], ["Zn", "4c", 0, 0.7969, 0.25], ["Zn", "8f", 0, 0.3802, 0.0598]], "relaxed_in": "r²SCAN", "starting_structure": "a calculated one from the Materials Project"}, "values": {"log_moment_slope_with_log_volume": 1.18, "hydrostatic_bulk_modulus_GPa": 63.1}, "ground_state": {"method": "r²SCAN", "program": "dft", "energy_above_hull_meV_per_atom": 7, "magnetic_order": "antiferromagnetic"}, "notes_on_the_results": {"notes": ["With 2% less and more volume (steps of 0.02 in ln V), and the shape and atoms relaxed, in the same magnetic order, the pressure changes by +1.34 and −1.18 GPa, which is a bulk modulus of 63.1 GPa. Each 1% of volume changes a by 0.29%, b by 0.29% and c by 0.42%.", "The integral of the spin density's size, which is 0.28 μB per atom, changes by −2.77% when squeezed and by +1.96% when stretched, so d ln m/d ln V is 1.18.", "Its elastic constants didn't settle whether the structure is mechanically stable, and these results are for it with its symmetry kept."]}, "run_times": {"this_property": ["r²SCAN relaxation in a fixed cell, with its SCF unconverged, 11 runs (16 atoms, 360 k-points, spin-polarised): 4.3 to 7.1 min each on 16 vCPUs (AMD EPYC), summing to 70 min.", "r²SCAN relaxation in a fixed cell, 11 runs (16 atoms, 360 k-points, spin-polarised): from 21 min (4 steps) to 57 min (5 steps) on 32 vCPUs (AMD EPYC), summing to 6.6 h.", "Together these used 229 vCPU-hours."]}}